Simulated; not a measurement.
{"formula": "La8GaAl7O24", "space_group": "Pm-3m", "property": "band gap under pressure", "method": {"name": "r²SCAN, from cells of slightly less and more volume with the shape and atoms relaxed, at 0 K", "program": "dft", "known_error": "In our tests of r²SCAN on nine mostly stiff crystals without moments, the gap's dE/d ln V was on average 1.0 eV from the measured one and its dE/dP 7 meV per GPa, though a soft crystal's error per GPa can be many times that."}, "notes": ["The remaining notes are on the crystal's structure and ground state.", "The gap in r²SCAN is typically 20 to 30% too narrow, by our tests."], "structure": {"cell": {"a": 7.597}, "sites": [["La", "8g", 0.2506, 0.2506, 0.2506], ["Ga", "1a", 0, 0, 0], ["Al", "1b", 0.5, 0.5, 0.5], ["Al", "3c", 0, 0.5, 0.5], ["Al", "3d", 0.5, 0, 0], ["O", "6e", 0.2553, 0, 0], ["O", "6f", 0.2504, 0.5, 0.5], ["O", "12h", 0.2507, 0.5, 0]], "relaxed_in": "r²SCAN", "starting_structure": "a calculated one from the Materials Project"}, "values": {"gap_slope_with_pressure_meV_per_GPa": 10.2, "gap_slope_with_log_volume_eV": -2.14, "least_direct_gap_slope_with_log_volume_eV": null, "hydrostatic_bulk_modulus_GPa": 211}, "ground_state": {"method": "r²SCAN", "program": "dft", "energy_above_hull_meV_per_atom": 8, "band_gap_eV": 4.0, "magnetic_order": "none"}, "notes_on_the_results": {"notes": ["With 2% less and more volume (steps of 0.02 in ln V), and the shape and atoms relaxed, the pressure changes by +4.39 and −4.04 GPa, which is a bulk modulus of 211 GPa.", "The r²SCAN gap changes by +43 meV when squeezed and by −43 meV when stretched, so dE/d ln V is −2.14 eV and dE/dP is 10.2 meV per GPa.", "The least direct gap is given no slope, since the cell folds the bands of a smaller one."]}, "run_times": {"this_property": ["r²SCAN relaxation in a fixed cell, 3 runs (40 atoms, 5×5×5 k-mesh): from 10 s (1 step) to 14 s (3 steps) on 16 vCPUs (AMD EPYC), summing to 38 s.", "r²SCAN single point with band energies, 4 runs (40 atoms, 3×3×3 k-mesh, bands at 16 k-points): 8 to 10 s each on 16 vCPUs (AMD EPYC), summing to 35 s.", "Together these used 19 vCPU-minutes."]}}